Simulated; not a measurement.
{"formula": "InNF", "space_group": "C2/m", "property": "lattice thermal conductivity", "of": {"temperature_K": 300}, "method": {"name": "harmonic phonons by finite displacements in r²SCAN+rVV10", "program": "Our DFT code for the forces and phonopy 4.13 for the interpolation, with our own scripts for the force constants and sums", "known_error": "In our tests of r²SCAN, 11 of 136 crystals with a measured structure had an imaginary mode, and in 7 crystals whose lowest mode was at 20i to 73i cm⁻¹, VASP's lay within 9 cm⁻¹ of it."}, "notes": ["Wavevectors q are in the reciprocal axes of the conventional cell.", "The remaining notes are on the crystal's structure and ground state.", "The gap in r²SCAN+rVV10 is typically 20 to 30% too narrow, by our tests."], "caution": "Some of these results are doubtful; see the notes after them.", "values": {"conductivity_W_per_m_K": null}, "structure": {"cell": {"a": 5.282, "b": 4.841, "c": 9.997, "beta": 102.45}, "sites": [["In", "4i", 0.1299, 0, 0.3362], ["N", "4g", 0, 0.3869, 0], ["F", "4i", 0.2563, 0, 0.5692]], "relaxed_in": "r²SCAN+rVV10", "starting_structure": "a calculated one from the Alexandria database"}, "ground_state": {"method": "r²SCAN+rVV10", "program": "our DFT code", "energy_above_hull_meV_per_atom": 143, "magnetic_order": "none"}, "notes_on_the_results": {"notes": ["No conductivity was calculated, since the Boltzmann equation needs every phonon to be real.", "There are imaginary modes at 10 of the 10 wavevectors that were calculated. The lowest calculated mode is 97i cm⁻¹ at the zone-boundary point q = (1, 0, 0). It has 100% of its kinetic energy on F, and moves the atoms mostly along b. F moves furthest. So the crystal would distort at 0 K, unless zero-point motion prevents it. Heat can make such a structure stable, which harmonic phonons can't show."]}, "run_times": {"this_property": ["Our DFT code, r²SCAN+rVV10 single point, 13 runs (6 atoms, 192 k-points): 8 to 27 s each on 4 vCPUs, summing to 3.2 min.", "Our DFT code, r²SCAN+rVV10 single point, 59 runs: from 5 s (12 atoms, 96 k-points) to 26 s (24 atoms, 48 k-points) on 16 vCPUs, summing to 12 min.", "Our DFT code, r²SCAN DFPT permittivity and Born charges with their ground state (6 atoms, 120 k-points, further k-points of its own for the field's response): 12 s on 16 vCPUs (AMD EPYC).", "phonopy, phonon spectrum and thermal properties from given force constants (6 atoms): 2 s on 4 vCPUs (Intel Xeon).", "phonopy, phonon density of states from given force constants (6 atoms): 1 s on 4 vCPUs (Intel Xeon).", "Together these used 3.4 vCPU-hours."]}}